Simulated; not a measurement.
{"formula": "C14H8CuF4O5", "space_group": "P-1", "property": "refractive index and optical absorption", "method": {"name": "r²SCAN+rVV10 by independent particles, moved to HSE06's gap, without excitons, local fields, phonons or spin–orbit coupling", "program": "dft", "known_error": "We have no test on magnets, and in our tests on 54 other crystals with direct gaps over 1.2 eV, it missed the refractive index measured below the gap by 3% on average."}, "notes": ["The onsets share the error of HSE06's gap. In our tests on nine magnetic oxides of copper, HSE06's gap was always wider than the measured one, by 1.4 eV on average.", "Coordinates of k are in the reciprocal axes of the conventional cell.", "The remaining notes are on the crystal's structure and ground state.", "r²SCAN binds monovalent Cu in oxides too weakly against divalent Cu and the metal, by about 0.1 eV for each Cu atom in our test against measurement. So it makes Cu₂O unstable against CuO and Cu, though the real one is stable.", "Without a U, the gap in r²SCAN+rVV10 of a compound with moments on an open d shell can be several times too narrow.", "r²SCAN+rVV10 can choose the wrong magnetic order, or give one to a crystal that really has none."], "caution": "Some of these results are doubtful; see the notes after them.", "values": {"refractive_index_at_long_wavelengths": 1.67, "electronic_permittivity": 2.79, "refractive_index_at_589_nm": 1.7, "refractive_index_at_589_nm_by_polarisation": {"at 54° from a": 1.55, "at 39° from a": 1.75, "at 40° from b": 1.79}, "birefringence_at_long_wavelengths": 0.219, "birefringence_at_589_nm": 0.24, "abbe_number": 28, "onset_of_direct_absorption_at_1_per_μm_eV": 3.71, "onset_above_band_gap_eV": 0.16, "onset_of_direct_absorption_at_10_per_μm_eV": 4.26, "direct_absorption_at_589_nm_per_μm": 0, "efficiency_of_an_ideal_solar_cell_0.5_μm_thick_by_direct_absorption_percent": 0.3}, "structure": {"cell": {"a": 7.239, "b": 9.514, "c": 9.935, "alpha": 84.28, "beta": 83.71, "gamma": 87.06}, "sites": [["Cu", "2i", 0.154, 0.4485, 0.0345], ["H", "2i", 0.1074, 0.9382, 0.6056], ["H", "2i", 0.2025, 0.1704, 0.355], ["H", "2i", 0.3019, 0.4876, 0.3099], ["H", "2i", 0.4467, 0.0761, 0.1859], ["H", "2i", 0.485, 0.301, 0.0315], ["H", "2i", 0.4915, 0.7026, 0.2602], ["H", "2i", 0.4776, 0.1426, 0.5558], ["H", "2i", 0.4856, 0.5803, 0.8808], ["C", "2i", 0.0004, 0.9744, 0.6803], ["C", "2i", 0.0365, 0.0819, 0.7564], ["C", "2i", 0.0645, 0.7326, 0.0827], ["C", "2i", 0.0972, 0.8609, 0.1499], ["C", "2i", 0.1738, 0.0836, 0.2986], ["C", "2i", 0.1587, 0.5686, 0.7634], ["C", "2i", 0.2353, 0.5242, 0.5179], ["C", "2i", 0.2484, 0.6079, 0.6229], ["C", "2i", 0.2695, 0.9225, 0.1345], ["C", "2i", 0.3106, 0.0327, 0.2044], ["C", "2i", 0.3189, 0.5563, 0.3876], ["C", "2i", 0.3547, 0.7262, 0.5917], ["C", "2i", 0.4221, 0.6771, 0.3612], ["C", "2i", 0.4411, 0.7638, 0.4633], ["O", "2i", 0.0126, 0.405, 0.2138], ["O", "2i", 0.0875, 0.2736, 0.9666], ["O", "2i", 0.1937, 0.6376, 0.0844], ["O", "2i", 0.2644, 0.5101, 0.848], ["O", "2i", 0.4183, 0.363, 0.093], ["F", "2i", 0.1394, 0.4058, 0.5472], ["F", "2i", 0.2054, 0.137, 0.7351], ["F", "2i", 0.3728, 0.8073, 0.6932], ["F", "2i", 0.4047, 0.8723, 0.0447]], "relaxed_in": "r²SCAN+rVV10", "starting_structure": "a measured one from the Crystallography Open Database"}, "ground_state": {"method": "r²SCAN+rVV10", "program": "dft", "energy_above_hull_meV_per_atom": 263, "magnetic_order": "antiferromagnetic"}, "notes_on_the_results": {"notes": ["Every transition is moved up by 1.91 eV, which makes the least direct gap 3.56 eV, as in HSE06. That is also its band gap, to within 0.02 eV.", "The transition across r²SCAN+rVV10's least direct gap, at the zone-boundary point k = (0.5, 0, 0), is forbidden or nearly so: its Kane energy 2|p|²/m is under 0.01 eV. The first transition at that point whose mean Kane energy is 1 eV or more lies 3.00 eV higher.", "Some polarisation reaches 1 per μm at 3.69 eV, and each has done so by 3.99 eV. But they don't all reach it at once until 4.15 eV.", "Up to 11 eV, the mean ε₂, smoothed by 0.1 eV, has peaks of 0.82 at 4.3 eV, 0.38 at 5.2 eV, 4.8 at 7.3 eV and 1.1 at 9.4 eV.", "The shift exceeds the gap that it corrects, so the strength of the absorption near the edge is uncertain. Where that absorption is strong, the index is uncertain too, even at long wavelengths. In a magnet one shift for all transitions is crude, and those within an ion's own shell, which colour many such crystals, are missing. Local fields, which are strong in a molecule or a molecular ion, would lower the index most along its bonds, and can halve the birefringence, though they hardly changed a carbonate's.", "The remaining notes are on the crystal's structure and ground state.", "Its volume ends 6% smaller than in the measured structure from which it began. The calculation leaves out thermal and zero-point expansion."]}, "run_times": {"this_property": ["HSE06 single point with band energies (64 atoms, 12 k-points, bands at 6 k-points, spin-polarised): 3.3 min on 32 vCPUs (Intel Xeon).", "r²SCAN+rVV10 single point with independent-particle optics (64 atoms, 60 k-points, 301 bands, k·p interpolation between the k-points, spin-polarised): 12 min on 16 vCPUs (Intel Xeon).", "r²SCAN+rVV10 single point with independent-particle optics (64 atoms, 60 k-points, 1 k-point for the optics, 84 empty bands, spin-polarised): 8.3 min on 16 vCPUs (Intel Xeon).", "Together these used 7.1 vCPU-hours."]}}